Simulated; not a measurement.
{"formula": "C7H5FO2", "space_group": "P2_1/c", "property": "effective masses", "method": {"name": "r²SCAN+rVV10 without spin–orbit coupling or phonons, as the bare bands' conductivity masses, averaged over each edge's carriers at 300 K", "program": "The DFT code and BoltzTraP2 26.3.1", "known_error": "We have no test on crystals of molecules or on bands as narrow as its electrons', whose masses depend strongly on the functional, and whose real carriers often hop as small polarons."}, "notes": ["A carrier's mass is the harmonic mean over directions.", "The distance to the next band is the least at one k-point, among the states within 0.1 eV of the edge.", "Values are capped at 50 mₑ. A heavier mass is only rough, and the interpolation's noise can make it far too light.", "Coordinates of k are in the reciprocal axes of the conventional cell.", "The remaining notes are on the crystal's structure and ground state.", "In a crystal of molecules, the gap in r²SCAN+rVV10 was typically 35 to 45% narrower than by G₀W₀ in our tests."], "structure": {"cell": {"a": 3.625, "b": 6.093, "c": 26.674, "beta": 91.73}, "sites": [["C", "4e", 0.0946, 0.1715, 0.1292], ["C", "4e", 0.1655, 0.0336, 0.0893], ["C", "4e", 0.182, 0.0973, 0.177], ["C", "4e", 0.323, 0.6727, 0.5979], ["C", "4e", 0.3387, 0.606, 0.687], ["C", "4e", 0.403, 0.682, 0.0555], ["C", "4e", 0.4101, 0.7414, 0.6468], ["H", "4e", 0.0292, 0.6687, 0.8769], ["H", "4e", 0.1004, 0.0855, 0.0513], ["H", "4e", 0.3467, 0.6441, 0.9841], ["H", "4e", 0.402, 0.655, 0.7253], ["H", "4e", 0.4659, 0.0987, 0.347], ["O", "4e", 0.2783, 0.7511, 0.0116], ["O", "4e", 0.4241, 0.0082, 0.4388], ["F", "4e", 0.1089, 0.2298, 0.2161]], "relaxed_in": "r²SCAN+rVV10", "starting_structure": "a measured one from the Crystallography Open Database"}, "values": {"electron_mass_mₑ": 3.8, "electron_masses_by_direction_mₑ": {"along b": 1.5, "along a": 8.1, "normal to the ab plane": "over 50"}, "electron_density_of_states_mass_mₑ": 4.7, "effective_density_of_conduction_states_at_300_K_per_cm3": 2.5e+20, "conduction_bottom_at": "zone-boundary point k = (0.5, 0.5, 0)", "distance_to_the_next_conduction_band_eV": 0.0, "hole_mass_mₑ": 2.8, "hole_masses_by_direction_mₑ": {"at 2° from a": 1.1, "at 2° from the normal to the ab plane": 12, "along b": 28}, "hole_density_of_states_mass_mₑ": 6.4, "effective_density_of_valence_states_at_300_K_per_cm3": 4.1e+20, "valence_top_at": "near k = (0, 0.25, 0)", "distance_to_the_next_valence_band_eV": 0.0}, "ground_state": {"method": "r²SCAN+rVV10", "program": "dft", "energy_above_hull_meV_per_atom": 224, "magnetic_order": "none"}, "notes_on_the_results": {"notes": ["Electrons, whose edge lies at the zone-boundary point k = (0.5, 0.5, 0): 1.51 mₑ along b, 8.14 along a and over 3000 normal to the ab plane, with a harmonic mean of 3.82. Their density-of-states mass, with all bands and valleys, is 4.66 mₑ. Two bands meet at the edge, to within 5 meV."]}, "run_times": {"this_property": ["r²SCAN+rVV10 single point with band energies, 6 runs (60 atoms, 24 k-points): from 7 s (bands at 1 k-point) to 50 s (bands at 320 k-points) on 16 vCPUs, summing to 2.9 min.", "BoltzTraP2, band interpolation and Boltzmann transport (60 atoms, 8 bands, 441 irreducible k-points): 4 s on 4 vCPUs (AMD EPYC).", "Together these used 46 vCPU-minutes."]}}